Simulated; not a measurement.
{"film": "amorphous InGaZnO₄ of low density (5.53 g/cm³)", "defect": "an oxygen vacancy", "method": "Plane-wave PAW DFT in VASP 6.6.1, with the potentials In_d, Ga_d_GW, Zn, O and H, at 450 eV, in a periodic amorphous cell of about 72 metal atoms, made self-consistent at the one k-point (¼, ¼, ¼). Each run begins with a rough one in PBEsol, which in a charged cell gives a BRMIX warning, as it starts from neutral atoms. Every run is a single point at a structure that r²SCAN relaxed in our DFT code, in a cell that a learned potential had quenched. A defect's structure is a minimum from a search about one site. It needn't be the lowest there, nor its charge the stable one. The cell has one defect for about 100 O, and a uniform background cancels any charge. Its O are matched to the perfect film's by the least movement, which also names any vacant site, and a distance from the defect is from the nearest of that site and its H. r²SCAN and LAK are meta-GGAs, and HSE06 is a screened hybrid. A shift is a core electron's binding energy, as XPS sees it, less its element's mean in the perfect cell. An initial-state shift has no hole, and is that of the depth of r²SCAN's 1s level, for the metals too. A shift with the hole comes from the cost in total energy of taking an electron from one atom's O 1s, In 3d, Ga 2p or Zn 2p shell and out of the cell, while the valence electrons relax, without spin, and the atoms and the other core electrons are held. That cost less the 1s level's depth is set against its mean over eight O, or two atoms of that metal, drawn at random from the perfect cell, and the difference is added to the initial-state shift. A defect's cell is aligned with the perfect one on the levels of the half of the atoms that lie furthest from the defect. The atoms described are any hydroxyl's O, the nearest metal to any H on metal and, where electrons are trapped, the nearby metal or pair of metals whose spheres gain most s electrons in r²SCAN. Beside an H, those must also match the metals that hold the electrons in our DFT code. If that leaves no O or no metal, the most changed one is added, which is that within 4 Å whose 1s level the defect moves most, up or down. In, Ga and Zn count as bonded to O within 2.65, 2.35 and 2.5 Å, and to H within 2.45, 2.2 and 2.25, and H to O within 1.3.", "film's_making": "The film is modelled by 8 cubic, periodic and stoichiometric cells of 168 atoms, with no surface and no hydrogen of their own. A learned potential cooled each from a melt, at 10 K/ps from 1,900 to 700 K, in a swollen box that it then released, which left it less dense, with wider voids. r²SCAN relaxed the cells to zero pressure, though a cube keeps a shear stress of about 1 GPa, and aged them: it put a vacancy (neutral, and +2) or a proton at each O, or a hydride beside each metal atom, relaxed, undid that and relaxed again, and kept any form that was over 0.04 eV lower with no O–O or metal–metal bond. A wider search can still find lower ones. A sputtered or ALD film isn't made so, and its structure may differ.", "known_errors": "An initial-state shift can have the wrong sign beside a defect: in our first 450 or so defects, r²SCAN's hole added 0.4 to 1.0 eV at a hydroxyl, and took 0.3 to 1.0 eV from a metal with trapped electrons, 0.2 ± 0.1 from a hydride's metal and 0.1 ± 0.2 from an O beside a vacancy. Beside a charged defect that was alone, with no free carriers, the shifts would be roughly 0.2 eV higher for each positive charge and lower for each negative one, which can be 100% of them, and that isn't added. The few drawn atoms leave the zero of the shifts with a hole unsure by about 0.04 eV, or 8% of a shift of 0.5 eV. In five defects' cells, a cutoff of 600 eV or four k-points moved r²SCAN's shifts by at most 0.01 eV, or 2% of their mean size. Between gases, such shifts were within about 5% of those of PySCF with all electrons, though each metal had only two or three gases. No larger cell was tried, and no second code has repeated a film.", "lab_check": "Against hydroxyls' measured O 1s shifts in eight crystalline hydroxides and oxyhydroxides, r²SCAN's were 14% (0.16 eV) off on average, mostly too small, which passes our bar of 25%. LAK's and HSE06's were 12% off. In amorphous InGaZnO₄, ZnGa₂O₄ and ZnAl₂O₄, seven separations of O 1s from a metal's line, less the same in that metal's own oxide, were 92% (0.23 eV) off in r²SCAN, which misses that bar, though the sources themselves scatter by 0.1 to 0.3 eV. The shifts of metal–metal bonds in GaSe and InSe had the right sign and were 33% too small, but are too few for a test. No shift at a vacancy or a hydride was checked.", "series": "XPS shifts: oxygen vacancies in amorphous InGaZnO₄ of low density (5.53 g/cm³)", "cell": {"name": "cell 1, site 158", "atoms_with_no_defect": "In24 Ga24 Zn24 O96", "side_Å": 13.11, "film's_density_g/cm³": 5.53}, "charge": "0", "metals_about_the_vacant_site_in_the_perfect_film": "In2Ga", "atoms_within_4_Å_of_the_defect_or_described_below,_by_their_numbers_in_this_cell,_xyz_in_Å": "the vacant site: 0.00 0.00 0.00; In 23: 1.00 0.96 0.66; Ga 38: -0.87 -0.99 1.01; In 17: 0.73 -0.53 -2.29; O 100: 1.95 1.01 -1.41; O 125: -1.20 0.27 -2.34; O 138: 0.16 -2.59 1.00; O 136: -2.43 -1.61 0.14; O 83: 2.24 -1.69 -1.15; O 124: 2.87 -0.19 1.01; Zn 55: 2.11 -2.00 1.24; O 132: -1.98 -0.45 2.45; O 122: 0.81 3.11 0.79; O 149: 1.04 1.40 2.85; In 11: -3.10 -0.45 -1.53; O 153: 0.05 -2.68 -2.27; Zn 69: 3.67 -0.33 -0.98; O 109: 1.47 -1.69 3.30", "atoms": [{"line": "O 1s of atom 122", "is": "the most changed O within 4 Å", "neighbours_(and_how_many_O_each_metal_has)": "Ga at 1.81 Å (4 O), Zn at 1.92 Å (4 O), In at 2.17 Å (4 O)", "from_the_defect_Å": 3.32, "in_the_perfect_film": "Ga at 1.84 Å (4 O), Zn at 1.98 Å (4 O), In at 2.17 Å (5 O), Ga at 2.27 Å (5 O)", "moved_from_there_Å": 0.38, "initial-state_shift_in_r²SCAN_eV": 0.04, "of_which_the_change_from_the_perfect_film_eV": -0.3, "shift_with_the_hole_eV": {"r²SCAN": 0.2, "LAK": 0.19, "HSE06": 0.19}}, {"line": "In 3d of atom 23", "is": "a metal with a share of the trapped electrons", "neighbours": "O at 2.17, 2.22, 2.23 and 2.27 Å; nearest metal Ga at 2.73 Å", "from_the_defect_Å": 1.53, "in_the_perfect_film": "O at 2.08, 2.09, 2.13, 2.14 and 2.17 Å; nearest metal Zn at 3.08 Å", "moved_from_there_Å": 0.63, "s_electrons_gained_in_r²SCAN": 0.1, "initial-state_shift_in_r²SCAN_eV": 0.23, "of_which_the_change_from_the_perfect_film_eV": 0.48, "shift_with_the_hole_eV": {"r²SCAN": -0.19, "LAK": -0.21, "HSE06": -0.25}}, {"line": "Ga 2p of atom 38", "is": "a metal with a share of the trapped electrons", "neighbours": "O at 1.89, 1.89 and 1.91 Å; nearest metal In at 2.73 Å", "from_the_defect_Å": 1.66, "in_the_perfect_film": "O at 1.82, 1.86, 1.86 and 1.88 Å; nearest metal Zn at 3.19 Å", "moved_from_there_Å": 0.21, "s_electrons_gained_in_r²SCAN": 0.08, "initial-state_shift_in_r²SCAN_eV": 0.23, "of_which_the_change_from_the_perfect_film_eV": 0.32, "shift_with_the_hole_eV": {"r²SCAN": -0.32, "LAK": -0.32, "HSE06": -0.33}}], "other_atoms_within_4_Å": {"columns": "the atom (and its neighbours), its distance from the defect in Å, its initial-state shift in r²SCAN, and the change in that from the perfect film, in eV", "rows": ["In 17 (5 O, was 6 O) 2.47 0.32 0.30", "O 100 (In3Zn) 2.61 0.07 0.12", "O 125 (In3) 2.65 -0.07 0.18", "O 138 (GaZn3) 2.78 0.10 -0.06", "O 136 (In3Ga) 2.92 -0.02 -0.11", "O 83 (InGaZn2) 3.03 -0.26 0.11", "O 124 (In2Zn2) 3.05 -0.39 -0.03", "Zn 55 (5 O) 3.16 -0.43 0.03", "O 132 (InGa2) 3.18 -0.02 -0.11", "O 149 (InGaZn2, was InGaZn) 3.34 -0.16 0.17", "In 11 (6 O) 3.49 -0.20 -0.12", "O 153 (InGa2Zn) 3.51 0.43 0.07", "Zn 69 (5 O) 3.82 -0.20 -0.02", "O 109 (Ga2Zn) 3.98 -0.32 0.07"]}, "initial-state_shifts_in_r²SCAN_of_the_cell's_95_O": {"mean_change_from_the_perfect_film_of_the_11_within_4_Å_eV": 0.01, "greatest_eV": {"here": 1.05, "at_the_same_sites_in_the_perfect_film": 1.17}, "number_over_+0.8_eV": {"here": 3, "at_the_same_sites_in_the_perfect_film": 2}}, "mean_seconds_for_one_hole_on_16_vCPUs,_with_the_last_two_starting_from_r²SCAN's_orbitals": {"the start in PBEsol": 278, "r²SCAN": 516, "LAK": 635, "HSE06": 2764}, "run_times": ["r²SCAN ground state, with core levels and field gradients, in VASP, 2 runs (167 to 168 atoms): 1,008 to 1,068 s each on 16 vCPUs (AMD EPYC, Intel Xeon).", "single points with a core hole in r²SCAN, then LAK, then HSE06, in VASP, 3 runs (167 atoms): 2,492 to 5,133 s each on 16 vCPUs (AMD EPYC, Intel Xeon).", "LAK ground state, with core levels and field gradients, in VASP (167 atoms): 945 s on 16 vCPUs (AMD EPYC).", "HSE06 ground state, with core levels and field gradients, in VASP (167 atoms): 2,677 s on 16 vCPUs (Intel Xeon)."]}